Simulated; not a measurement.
{"formula": "K2CeSi6O15", "space_group": "C2/c", "property": "band gap", "method": {"name": "HSE06, without phonons or spin–orbit coupling, but for the values that name the coupling", "program": "dft", "known_error": "In our three tests on gaps that end in an empty f level, HSE06 without spin–orbit coupling lay 0 to 1.1 eV above the measured optical gap."}, "notes": ["HSE06's band edges were sought on its k-mesh, at points where the ground state's bands lie at or near their edges, and where its own levels pointed to a narrower gap. So a place that symmetry doesn't fix is usually taken from those bands, and is only rough.", "Coordinates of k are in the reciprocal axes of the conventional cell."], "values": {"band_gap_eV": 4.33, "gap_type": "direct", "valence_top_at": "near k = (0.79, 0, −0.6)", "conduction_bottom_at": "near k = (0.79, 0, −0.6)", "least_direct_gap_eV": 4.33, "band_gap_with_spin_orbit_eV": 4.26}, "structure": {"cell": {"a": 17.609, "b": 8.726, "c": 11.868, "beta": 132.15}, "sites": [["K", "8f", 0.0771, 0.1749, -0.0013], ["Ce", "4e", 0, 0.166, 0.25], ["Si", "8f", 0.0958, 0.4673, 0.7732], ["Si", "8f", 0.1651, 0.2618, 0.6444], ["Si", "8f", 0.225, 0.0307, 0.8777], ["O", "4e", 0, 0.6067, 0.25], ["O", "8f", 0.0809, 0.3527, 0.2426], ["O", "8f", 0.0916, 0.149, 0.5027], ["O", "8f", 0.0952, 0.3727, 0.6548], ["O", "8f", 0.1064, 0.021, 0.7929], ["O", "8f", 0.202, 0.4245, 0.9436], ["O", "8f", 0.2364, 0.3695, 0.6372], ["O", "8f", 0.2443, 0.1648, 0.8027]], "relaxed_in": "r²SCAN", "starting_structure": "a measured one from the Crystallography Open Database"}, "ground_state": {"method": "r²SCAN", "program": "dft", "energy_above_hull_meV_per_atom": 0, "band_gap_eV": 2.63, "magnetic_order": "none"}, "notes_on_the_results": {"notes": ["The conduction bands are as low at the zone-boundary point k = (1, 0, 0), to within 0.01 eV.", "The gap with spin–orbit coupling is HSE06's, less the 0.07 eV that the coupling takes from the gap in r²SCAN on this structure."]}, "run_times": {"this_property": ["HSE06 single point with band energies (48 atoms, 18 k-points, bands at 6 k-points): 5.9 min on 32 vCPUs (AMD EPYC).", "r²SCAN+SOC single point with band energies (48 atoms, 18 k-points, with a search for the band edges over many further k-points): 37 s on 16 vCPUs (AMD EPYC).", "Together these used 3.3 vCPU-hours.", "Of these, the runs added for a study of the band edges with spin–orbit coupling (methods run: r²SCAN+SOC) used 9.9 vCPU-minutes.", "A calculation may also rest on runs that weren't added for it."]}}